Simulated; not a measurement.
{"formula": "Zr2AgAl3", "space_group": "R-3m", "property": "a calculation that gave no result", "of": {"calculation": "magnetocrystalline anisotropy", "settings": {"functional": "r2SCAN", "self-consistent": false}}, "method": {"name": "magnetocrystalline anisotropy, for the crystal as relaxed in r²SCAN", "program": "dft"}, "notes": ["The remaining notes are on the crystal's structure and ground state.", "r²SCAN can give a metal moments that are too large, or that the real one lacks, and can choose the wrong order."], "structure": {"cell": {"a": 5.387, "c": 12.812}, "sites": [["Zr", "6c", 0, 0, 0.378], ["Ag", "3a", 0, 0, 0], ["Al", "9d", 0.5, 0, 0.5]], "relaxed_in": "r²SCAN", "starting_structure": "a calculated one, made by putting other elements into a structure from the Materials Project or the Crystallography Open Database and relaxing it with the learned potential PET-OMat"}, "ground_state": {"method": "r²SCAN", "program": "dft", "energy_above_hull_meV_per_atom": 7, "magnetic_order": "ferromagnetic"}, "notes_on_the_results": {"notes": ["The anisotropy is not settled, since the spins' response to spin–orbit coupling could not be solved.", "The remaining notes are on the crystal's structure and ground state.", "The crystal lies 7 meV per atom above another structure of this formula, one from our own calculations in space group P6_3/mmc."]}, "run_times": {"this_calculation": ["r²SCAN single point with force-theorem magnetic anisotropy, stopped by an error, 2 runs (6 atoms, 7×7×7 k-mesh, spin-polarised): 20 to 23 s each on 16 vCPUs (AMD EPYC)."]}}